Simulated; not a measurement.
{"formula": "ZnTiSb2O6", "space_group": "P1", "property": "effective masses", "method": {"name": "r²SCAN without spin–orbit coupling or phonons, as the bare bands' conductivity masses, averaged over each edge's carriers at 300 K", "program": "The DFT code and BoltzTraP2 26.3.1", "known_error": "In our tests against HSE06 with spin–orbit coupling, r²SCAN's mean masses were 8% off for the electrons of 12 semiconductors and 13% off for the holes of nine, which were mostly too light."}, "notes": ["A carrier's mass is the harmonic mean over directions.", "The distance to the next band is the least at one k-point, among the states within 0.1 eV of the edge.", "Spin–orbit coupling on its heavy atoms can change the masses markedly.", "Coordinates of k are in the reciprocal axes of the conventional cell.", "The remaining notes are on the crystal's structure and ground state.", "The gap in r²SCAN is typically 20 to 30% too narrow, by our tests."], "caution": "Some of these results are doubtful; see the notes after them.", "structure": {"cell": {"a": 5.383, "b": 5.403, "c": 5.868, "alpha": 116.13, "beta": 113.65, "gamma": 91.84}, "sites": [["Zn", "1a", 0, 0, 0], ["Ti", "1a", 0.4858, 0.4484, 0.9703], ["Sb", "1a", 0.3461, 0.7213, 0.5621], ["Sb", "1a", 0.8652, 0.3061, 0.5548], ["O", "1a", 0.1335, 0.2289, 0.8601], ["O", "1a", 0.1585, 0.258, 0.4075], ["O", "1a", 0.178, 0.6877, 0.8367], ["O", "1a", 0.6268, 0.1341, 0.8705], ["O", "1a", 0.6402, 0.6235, 0.3508], ["O", "1a", 0.6665, 0.6425, 0.8399]], "relaxed_in": "r²SCAN", "starting_structure": "a calculated one from the Alexandria database"}, "values": {"electron_mass_mₑ": 2.2, "electron_masses_by_direction_mₑ": {"at 26° from [110]": 1.5, "at 13° from [1−10]": 2.2, "at 15° from c": 4.3}, "electron_density_of_states_mass_mₑ": 3.8, "effective_density_of_conduction_states_at_300_K_per_cm3": 1.9e+20, "conduction_bottom_at": "zone-boundary point k = (0, 0.5, 0)", "distance_to_the_next_conduction_band_eV": 0.17, "hole_mass_mₑ": 2.2, "hole_masses_by_direction_mₑ": {"at 24° from the normal to the ac plane": 0.97, "at 10° from [10−1]": 4.3, "at 21° from [101]": 9.7}, "hole_density_of_states_mass_mₑ": 5.6, "effective_density_of_valence_states_at_300_K_per_cm3": 3.3e+20, "valence_top_at": "near k = (−0.55, 0.42, 0.2)", "distance_to_the_next_valence_band_eV": 0.2}, "ground_state": {"method": "r²SCAN", "program": "dft", "energy_above_hull_meV_per_atom": 77, "magnetic_order": "none"}, "notes_on_the_results": {"notes": ["HSE06 puts the conduction bottom at zone-boundary point k = (0, 0, 0.5), so the electrons' masses may differ from these.", "HSE06 puts the valence top at zone-boundary point k = (0.5, −0.5, 0), so the holes' masses may differ from these."]}, "run_times": {"this_property": ["r²SCAN single point with band energies, 5 runs (10 atoms, 72 k-points): from 12 s (bands at 302 k-points) to 15 s (bands at 320 k-points) on 16 vCPUs (AMD EPYC), summing to 65 s.", "r²SCAN single point with band energies (10 atoms, 72 k-points, bands at 1 k-point): 10 s on 4 vCPUs (AMD EPYC).", "BoltzTraP2, band interpolation and Boltzmann transport (10 atoms, 5 bands, 754 irreducible k-points): 18 s on 4 vCPUs (AMD EPYC).", "Together these used 19 vCPU-minutes."]}}